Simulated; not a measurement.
{"formula": "SrYbZn2O2S2", "space_group": "P3m1", "property": "optical response and colour of a metal", "method": {"name": "r²SCAN", "program": "dft", "known_error": "In our tests on 21 metals, its reflectance near 633 nm missed the measured one by 4 percentage points in the median, but by 19 to 28 in copper, TiN and AuAl₂, and in an earlier test by 38 in VN."}, "notes": ["The spectrum is that of independent particles, without local fields or spin–orbit coupling. The free electrons' damping isn't calculated, but taken as 0.1 eV. The transitions between bands are smeared by 0.1 eV, and their lifetimes, which would smooth peaks and dips, are left out.", "A reflectance is a flat surface's at normal incidence, and the colour is that of its mirror reflection in daylight. They and ε are means over polarisations. The film is free-standing and has that mean ε, and the sunlight is AM1.5G. The sphere is far smaller than the wavelength, and a value for a range is a mean over photon energy. The dip is the lowest clear local minimum from 390 to 750 nm, and its place is only rough.", "Correlation, which makes the electrons of a narrow f band heavier, is left out, so the real plasma energies are probably lower. r²SCAN misplaces the f levels of Yb, so the transitions from or to them are unreliable.", "The remaining notes are on the crystal's structure and ground state.", "r²SCAN binds trivalent Yb too weakly, by about 0.6 eV for each Yb atom beyond its usual error, and divalent YbCl₂ by 0.4, in our tests against measurement."], "caution": "Some of these results are doubtful; see the notes after them.", "values": {"unscreened_plasma_energy_of_free_electrons_eV": null, "polarisation_of_plasmon_and_onset": "none, as they are those of the mean ε", "lowest_plasmon_eV": null, "interband_onset_eV": null, "reflectance_percent": {"450 nm": 15, "550 nm": 13, "633 nm": 17, "650 nm": 17}, "permittivity_at_633_nm": {"ε1": 4.8, "ε2": 2.1}, "dip_in_reflectance": {"wavelength_nm": 520, "reflectance_percent": 11}, "interband_ε2": {"0.5 eV": 2.5, "0.75 eV": 1.2, "1 eV": 1.6, "1.25 eV": 1.9, "1.5 eV": 1.2, "2 eV": 2.1, "3 eV": 0.8, "5 eV": 2.6}, "colour_CIELAB": {"L*": 44, "a*": 9, "b*": -1, "C*": 9}, "sunlight_absorbed_by_an_opaque_piece_percent": 84, "daylight_through_a_10_nm_film_percent": 82, "width_of_hyperbolic_range_eV": 0.0, "absorption_of_a_small_sphere_in_water_um2_per_um3": {"400 to 700 nm": 4.7, "700 to 1350 nm": 3.0}, "mean_interband_ε2_from_800_to_2500_nm": 1.6}, "structure": {"cell": {"a": 3.829, "c": 11.428}, "sites": [["Sr", "1a", 0, 0, 0], ["Yb", "1b", "1/3", "2/3", 0.5029], ["Zn", "1c", "2/3", "1/3", 0.2779], ["Zn", "1c", "2/3", "1/3", 0.7611], ["O", "1c", "2/3", "1/3", 0.4446], ["O", "1c", "2/3", "1/3", 0.9267], ["S", "1a", 0, 0, 0.6828], ["S", "1b", "1/3", "2/3", 0.2018]], "relaxed_in": "r²SCAN", "starting_structure": "a calculated one from the Open Quantum Materials Database"}, "ground_state": {"method": "r²SCAN", "program": "dft", "energy_above_hull_meV_per_atom": 104, "magnetic_order": "none"}, "notes_on_the_results": {"notes": ["In this method it is a semimetal, whose few free carriers depend on how the Fermi level is smeared. Their plasma energy comes out about 0.8 eV (0.9 across c and 0.4 along c), which is too rough to count as a value, and the plasmon gets none either.", "Up to 8 eV, the mean ε₂ of the transitions between bands has 6 peaks, of which the lowest in energy and the most prominent are 1.9 at 1.2 eV, 2.1 at 2.0 eV, 6.1 at 5.4 eV and 8.1 at 7.2 eV. It is already over 1 at 0.3 eV, the lowest energy that is looked at, so no onset is given. But it falls under 1 higher up. Counting only energies below 5 eV, it stays there longest from 2.39 eV, and that stretch ends at 3.78 eV.", "Between 0.5 and 5 eV, a small sphere of it in water absorbs with its most prominent peak at 2.20 eV, where its cross-section for each volume is 7.7 μm² per μm³ and ε is 4.0 + 2.2i. The sphere's plasmon needs ε₁ near −3.5 and a small ε₂.", "From 0.3 eV, the lowest energy that is looked at, to 0.41 eV, ε₁ is negative for one polarisation and positive for another. But to count as hyperbolic it has to be larger in size than ε₂ in both, and no such range is 0.05 eV wide. Within that stretch it comes nearest at 0.36 eV, where ε is −0.30 + 7.8i across c and 2.4 + 5.8i along c.", "The remaining notes are on the crystal's structure and ground state.", "r²SCAN puts ytterbium's filled 4f states too high, which often closes a gap. In that functional the crystal's electrons nearly fill whole bands, so the real one may well be a semiconductor.", "Spin–orbit coupling takes the ground state's density of states at the Fermi level from 0.23 to 0.00 per eV per atom."]}, "run_times": {"this_property": ["r²SCAN single point with independent-particle optics (8 atoms, 484 k-points, 95 bands, k·p interpolation between the k-points): 2.1 min on 4 vCPUs (Intel Xeon)."]}}